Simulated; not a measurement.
{"material": "amorphous SiO₂/largely crystalline HfO₂ with an oxide layer of 75% V and 25% Zr", "family": "dipole layers between amorphous silica and largely crystalline hafnia", "design": {"dopant": "Zr", "codopant": "V", "share": 75}, "added_cations_1e14_per_cm2": {"V": 5.44, "Zr": 1.81}, "method": "Learned potentials made this structure. NEP89 quenched the two films, and PET-MAD relaxed them, and then, with every mass set to 25 u, melted the middle of the stack at 5000 K, held it at 3200 K for 4.5 ps, cooled it to 1400 K in 9 ps and then to 100 K, and relaxed it. r²SCAN at 500 eV (PAW, Γ point, dipole correction) then relaxed it for up to 12 steps, towards 0.12 eV/Å. Atoms tagged 0 stayed where the potentials put them, and those tagged 2 moved as one body. The undoped stacks' and crystalline oxides' values were calculated beforehand in the DFT code, with the same PAW files. A threshold shift is the vacuum step of a blank, which is the same stack with a layer of HfO₂, less this stack's.", "check_against_measurements": "This method missed its check: for six elements, differences between mean shifts were 0.32 V off, where 0.25 was allowed and predicting no change gives 0.44. That supports a large change's direction, and not its size. The other quantities are unchecked. No measured shift was compared for V. No measured shift was compared for Zr.", "limits": "There is no silicon channel, gate metal or fixed charge, and the layer was put at the interface by hand. The potentials have no explicit long-range electrostatics. PET-MAD's energies favour large dipoles more than r²SCAN's do, so it probably exaggerates differences between layers. The slab's free faces can set its gap. The melt's height is fixed by an assumed volume for each oxide, which the added thickness mostly repeats.", "note": "This is one small glass. Its step scatters from glass to glass by 0.6 to 1.2 V, depending on the layer, so only the mean of many is a prediction. A state's shares are as the DFT code divides it among the atoms, and another division would give other shares.", "zero_of_the_shifts": "The blank only adds HfO₂ to HfO₂, which should shift nothing, yet its vacuum step lies 0.26 ± 0.05 V from that of the stack with no layer, for an unknown cause. So the zero of these shifts is unsure by about that much, and those from the blank were mostly more negative than the measured ones. This layer's mean shift is negative from the blank and positive from the stack with no layer, so the calculation doesn't show which way it moves a threshold.", "threshold_shift_of_all_cells_V": {"mean": -0.141, "standard_error": 0.065, "cells": 125, "mean_from_the_stack_with_no_layer": 0.126}, "r2SCAN": {"vacuum_step_hafnia_less_silica_eV": -2.896, "slab_gap_eV": 1.661, "highest_filled_state_shares": {"O": 0.96, "Si": 0.01, "Hf": 0.01, "V": 0.02, "Zr": 0.0}, "lowest_empty_state_shares": {"O": 0.27, "Si": 0.0, "Hf": 0.03, "V": 0.69, "Zr": 0.01}, "threshold_shift_V": 2.148, "largest_force_left_eV_per_angstrom": 0.098, "dopants": {"V": {"effective_coordination_number": 3.65, "oxygen_bond_angstrom": 1.711, "share_of_its_oxygens_on_Si": 0.17, "share_of_its_oxygens_on_Hf": 0.58}, "Zr": {"effective_coordination_number": 5.84, "oxygen_bond_angstrom": 2.109, "share_of_its_oxygens_on_Si": 0.0, "share_of_its_oxygens_on_Hf": 0.75}}, "Si_O_Si_bridges": 45, "oxygens_on_one_Si": 6, "O_O_bonds": 0}, "structure_from_the_learned_potentials": {"cell_angstrom": [10.5, 10.5, 30.0], "elements": "O Si Si O Si Si O O O O O O O O Si Si O Si O O Si O Si O O O O O O O O O Si Si Si Si O Si O O O O O O O O O Si Si Si O O Si O Si Si Si O O Si O Si O O O O O O O O Si O O O O Hf O Hf Hf O O Hf O O Hf O O O O O O O O O Hf O O O O Hf Hf O Hf Hf Hf O O Hf O Hf O O Hf Hf Hf O Hf O Hf Hf O Hf O O O O O O O O O O O O Hf O O Hf O O Hf Hf O O O V V O V O O V O O V O O O O Zr O O V O O O O O O O Zr", "tags": "001111010100100111101010100001111000001110011111100001000101111000001001212112212111211222221112121212211222212222211212111111122121111222211212111111111111111111111111111", "positions_angstrom": [[3.792, 8.636, 7.776], [7.759, 6.128, 6.043], [9.669, 1.227, 9.6], [4.982, 8.303, 10.094], [10.336, 8.824, 8.978], [1.454, 10.197, 10.871], [2.529, 9.743, 5.847], [4.444, 5.121, 9.994], [0.84, 8.974, 7.65], [9.58, 7.393, 9.059], [9.82, 1.981, 8.179], [0.315, 0.647, 6.159], [0.822, 8.851, 10.252], [5.934, 2.507, 5.752], [5.158, 8.145, 8.517], [6.136, 0.336, 11.979], [2.842, 9.648, 14.592], [3.188, 1.17, 9.214], [2.452, 2.118, 12.681], [5.305, 6.587, 8.135], [2.303, 8.832, 13.304], [7.894, 6.068, 7.654], [5.314, 5.0, 11.395], [7.062, 10.428, 5.707], [6.419, 3.007, 9.646], [6.581, 5.103, 5.595], [7.075, 1.338, 7.905], [5.059, 8.904, 5.47], [7.426, 7.683, 5.634], [3.454, 8.179, 12.374], [4.865, 1.33, 12.182], [6.417, 0.464, 10.358], [7.748, 3.625, 10.36], [0.003, 4.905, 6.182], [1.467, 10.311, 6.932], [2.9, 5.617, 5.976], [6.392, 8.9, 7.775], [5.436, 4.038, 6.06], [4.4, 3.918, 12.197], [5.394, 6.521, 11.987], [9.339, 10.14, 9.168], [0.161, 3.307, 6.029], [8.515, 2.015, 5.856], [6.881, 4.474, 11.476], [1.526, 9.942, 12.441], [8.701, 2.256, 10.459], [2.94, 10.429, 10.243], [8.676, 1.077, 13.879], [6.101, 1.508, 9.151], [7.073, 1.446, 6.286], [10.377, 5.223, 7.781], [4.625, 1.343, 8.484], [3.629, 8.592, 6.14], [8.694, 4.8, 9.74], [6.535, 8.962, 6.136], [9.963, 1.967, 6.558], [4.356, 5.309, 8.4], [3.217, 0.708, 16.914], [9.2, 5.596, 5.461], [3.754, 2.471, 11.818], [0.559, 1.016, 10.455], [4.921, 8.054, 11.702], [3.245, 2.451, 10.237], [1.372, 5.433, 5.508], [4.016, 4.548, 5.389], [2.956, 5.472, 7.601], [5.168, 4.098, 7.675], [2.117, 0.875, 8.005], [7.945, 1.35, 17.656], [3.246, 7.139, 5.568], [9.157, 5.873, 8.634], [5.821, 9.266, 12.304], [4.244, 7.467, 24.611], [5.08, 5.567, 16.718], [0.746, 10.282, 24.566], [5.862, 0.116, 20.518], [4.228, 9.109, 20.907], [0.746, 3.662, 23.076], [4.246, 8.913, 23.089], [7.382, 0.74, 12.93], [5.998, 5.077, 22.594], [0.678, 2.974, 18.789], [0.556, 7.17, 16.425], [9.678, 9.362, 18.771], [4.245, 3.661, 23.078], [0.749, 2.934, 14.63], [5.916, 7.109, 19.305], [5.998, 10.326, 22.604], [0.745, 5.027, 24.551], [7.743, 10.281, 24.566], [7.748, 5.028, 24.551], [2.496, 5.075, 22.595], [9.787, 6.874, 19.04], [5.842, 0.416, 16.088], [2.525, 10.44, 20.54], [7.743, 2.223, 24.607], [8.989, 10.467, 15.052], [7.743, 7.468, 24.61], [2.157, 1.642, 19.425], [5.995, 6.323, 24.181], [9.506, 0.115, 16.928], [4.244, 2.221, 24.609], [0.746, 8.915, 23.092], [9.768, 3.564, 15.799], [7.831, 2.625, 19.343], [2.496, 2.547, 22.794], [9.496, 7.8, 22.8], [7.746, 8.914, 23.09], [9.494, 10.327, 22.61], [6.049, 5.422, 20.509], [5.995, 7.8, 22.798], [2.495, 10.328, 22.607], [9.495, 6.322, 24.181], [9.494, 1.08, 24.19], [2.495, 6.323, 24.181], [0.694, 9.638, 21.044], [9.588, 5.329, 20.455], [0.746, 2.223, 24.606], [9.374, 10.434, 20.525], [5.995, 1.076, 24.188], [4.192, 1.155, 20.823], [0.846, 7.95, 18.24], [7.639, 9.38, 17.411], [7.73, 3.929, 20.982], [0.675, 3.917, 20.932], [7.719, 4.242, 16.34], [7.703, 9.136, 20.73], [9.494, 2.548, 22.796], [4.25, 10.279, 24.563], [1.11, 6.422, 20.636], [4.246, 5.027, 24.552], [3.864, 6.316, 20.536], [0.932, 9.65, 16.899], [6.463, 4.337, 18.804], [7.947, 7.84, 18.995], [9.496, 5.075, 22.594], [5.994, 2.548, 22.795], [7.744, 3.662, 23.077], [2.496, 7.801, 22.799], [4.519, 3.871, 20.883], [4.021, 2.647, 19.332], [2.495, 1.078, 24.189], [7.868, 6.415, 20.595], [0.746, 7.468, 24.61], [2.475, 4.292, 19.286], [6.47, 0.218, 17.507], [0.921, 6.412, 14.95], [2.327, 9.062, 19.139], [2.706, 9.816, 16.349], [10.358, 1.951, 17.086], [0.266, 3.763, 12.144], [2.41, 5.385, 20.688], [9.357, 4.047, 18.915], [2.366, 5.561, 15.187], [0.734, 2.498, 12.98], [7.624, 1.156, 20.729], [9.983, 1.203, 12.919], [8.557, 2.478, 14.674], [5.454, 9.701, 18.729], [2.914, 4.952, 17.084], [9.807, 1.65, 19.654], [2.569, 6.686, 18.212], [6.679, 5.226, 17.203], [5.867, 1.678, 18.963], [1.246, 7.657, 13.737], [0.967, 4.218, 17.173], [3.87, 3.3, 17.478], [7.602, 6.637, 17.394], [3.731, 8.591, 16.956], [10.12, 5.36, 14.766], [4.123, 7.993, 18.933]]}, "structure_after_r2SCAN": {"cell_angstrom": [10.5, 10.5, 30.0], "elements": "O Si Si O Si Si O O O O O O O O Si Si O Si O O Si O Si O O O O O O O O O Si Si Si Si O Si O O O O O O O O O Si Si Si O O Si O Si Si Si O O Si O Si O O O O O O O O Si O O O O Hf O Hf Hf O O Hf O O Hf O O O O O O O O O Hf O O O O Hf Hf O Hf Hf Hf O O Hf O Hf O O Hf Hf Hf O Hf O Hf Hf O Hf O O O O O O O O O O O O Hf O O Hf O O Hf Hf O O O V V O V O O V O O V O O O O Zr O O V O O O O O O O Zr", "tags": "001111010100100111101010100001111000001110011111100001000101111000001001212112212111211222221112121212211222212222211212111111122121111222211212111111111111111111111111111", "positions_angstrom": [[3.792, 8.636, 7.776], [7.759, 6.128, 6.043], [9.634, 1.231, 9.59], [4.944, 8.3, 10.097], [10.328, 8.825, 8.966], [1.425, 10.231, 10.838], [2.529, 9.743, 5.847], [4.431, 5.125, 9.996], [0.84, 8.974, 7.65], [9.581, 7.391, 9.066], [9.82, 1.981, 8.179], [0.315, 0.647, 6.159], [0.816, 8.87, 10.242], [5.934, 2.507, 5.752], [5.158, 8.145, 8.517], [6.015, 0.355, 11.965], [2.627, 9.59, 14.604], [3.183, 1.186, 9.204], [2.341, 2.227, 12.689], [5.305, 6.587, 8.135], [2.168, 8.834, 13.247], [7.894, 6.068, 7.654], [5.274, 5.014, 11.403], [7.062, 10.428, 5.707], [6.397, 3.019, 9.645], [6.581, 5.103, 5.595], [7.075, 1.338, 7.905], [5.059, 8.904, 5.47], [7.426, 7.683, 5.634], [3.351, 8.174, 12.371], [4.741, 1.341, 12.172], [6.361, 0.478, 10.366], [7.721, 3.638, 10.359], [0.003, 4.905, 6.182], [1.467, 10.311, 6.932], [2.9, 5.617, 5.976], [6.392, 8.9, 7.775], [5.436, 4.038, 6.06], [4.346, 3.94, 12.203], [5.321, 6.536, 12.011], [9.328, 10.14, 9.161], [0.161, 3.307, 6.029], [8.515, 2.015, 5.856], [6.845, 4.489, 11.479], [1.468, 10.012, 12.418], [8.662, 2.256, 10.453], [2.924, 10.455, 10.247], [8.502, 1.151, 13.882], [6.095, 1.519, 9.144], [7.073, 1.446, 6.286], [10.377, 5.223, 7.781], [4.625, 1.343, 8.484], [3.629, 8.592, 6.14], [8.676, 4.804, 9.744], [6.535, 8.962, 6.136], [9.963, 1.967, 6.558], [4.356, 5.309, 8.4], [2.802, 0.897, 16.751], [9.2, 5.596, 5.461], [3.664, 2.514, 11.811], [0.513, 1.042, 10.467], [4.834, 8.062, 11.699], [3.19, 2.474, 10.225], [1.372, 5.433, 5.508], [4.016, 4.548, 5.389], [2.956, 5.472, 7.601], [5.168, 4.098, 7.675], [2.117, 0.875, 8.005], [7.576, 1.521, 17.696], [3.246, 7.139, 5.568], [9.157, 5.873, 8.634], [5.699, 9.293, 12.318], [3.85, 7.687, 24.644], [4.752, 5.656, 16.685], [0.353, 10.501, 24.6], [5.493, 0.319, 20.551], [3.844, 9.308, 20.948], [0.352, 3.881, 23.11], [3.853, 9.133, 23.122], [7.242, 0.791, 12.925], [5.604, 5.296, 22.628], [0.303, 3.139, 18.8], [0.331, 7.321, 16.369], [9.315, 9.523, 18.8], [3.851, 3.88, 23.112], [0.549, 3.049, 14.65], [5.528, 7.269, 19.331], [5.604, 10.546, 22.638], [0.351, 5.247, 24.584], [7.35, 10.5, 24.599], [7.354, 5.248, 24.585], [2.102, 5.295, 22.629], [9.434, 7.032, 19.012], [5.47, 0.6, 16.138], [2.127, 10.619, 20.573], [7.349, 2.443, 24.64], [8.729, 10.573, 15.108], [7.349, 7.688, 24.643], [1.777, 1.794, 19.435], [5.601, 6.543, 24.214], [9.16, 0.282, 16.982], [3.85, 2.441, 24.643], [0.352, 9.135, 23.125], [9.525, 3.705, 15.736], [7.467, 2.807, 19.37], [2.103, 2.766, 22.827], [9.102, 8.02, 22.833], [7.352, 9.134, 23.123], [9.101, 10.547, 22.643], [5.698, 5.599, 20.528], [5.601, 8.02, 22.832], [2.101, 10.547, 22.64], [9.101, 6.542, 24.215], [9.1, 1.299, 24.224], [2.101, 6.542, 24.214], [0.297, 9.847, 21.094], [9.226, 5.526, 20.472], [0.352, 2.443, 24.639], [8.984, 10.608, 20.546], [5.601, 1.296, 24.221], [3.804, 1.338, 20.865], [0.51, 8.085, 18.214], [7.26, 9.546, 17.444], [7.338, 4.125, 21.014], [0.3, 4.118, 20.973], [7.423, 4.394, 16.345], [7.31, 9.33, 20.747], [9.101, 2.768, 22.829], [3.856, 10.499, 24.596], [0.717, 6.611, 20.675], [3.853, 5.246, 24.585], [3.48, 6.517, 20.632], [0.582, 9.809, 16.925], [6.125, 4.518, 18.811], [7.585, 8.007, 18.988], [9.102, 5.295, 22.627], [5.6, 2.767, 22.828], [7.35, 3.882, 23.11], [2.102, 8.021, 22.832], [4.148, 4.076, 20.915], [3.635, 2.823, 19.398], [2.102, 1.298, 24.222], [7.511, 6.611, 20.603], [0.352, 7.687, 24.644], [2.099, 4.444, 19.335], [6.111, 0.394, 17.55], [0.67, 6.533, 14.89], [1.911, 9.194, 19.23], [2.333, 9.951, 16.302], [10.004, 2.119, 17.117], [0.11, 3.76, 12.126], [2.032, 5.589, 20.697], [8.998, 4.224, 18.961], [2.094, 5.668, 15.181], [0.614, 2.542, 13.003], [7.255, 1.354, 20.775], [9.864, 1.24, 12.997], [8.351, 2.572, 14.65], [5.074, 9.896, 18.768], [2.592, 5.102, 17.096], [9.438, 1.817, 19.679], [2.223, 6.804, 18.308], [6.351, 5.362, 17.185], [5.497, 1.866, 19.015], [1.041, 7.692, 13.618], [0.636, 4.372, 17.191], [3.517, 3.453, 17.54], [7.22, 6.806, 17.413], [3.309, 8.779, 17.076], [9.863, 5.494, 14.696], [3.742, 8.185, 19.015]]}, "run_times": ["melt and quench of 2 cells with the learned potential PET-MAD, 64 runs (171 atoms): 2,370 to 6,006 s each on 4 vCPUs (AMD EPYC, Intel Xeon).", "r²SCAN relaxation, 128 runs (171 atoms): 114 to 1,258 s each on 16 vCPUs (AMD EPYC, Intel Xeon).", "HSE06 single point, 3 runs (171 atoms): 1,173 to 1,382 s each on 16 vCPUs (Intel Xeon)."]}